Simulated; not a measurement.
{"formula": "Mg2ZnO3", "space_group": "Cmc2_1", "property": "second-order optical susceptibility", "method": {"name": "r²SCAN perturbation theory to third order, for the electrons at low frequency with the ions held", "program": "The DFT code, with our own scripts for the figures over directions", "known_error": "In our tests on 17 crystals with gaps over 1.5 eV in r²SCAN, a main entry was typically 15% from the one measured with infrared light and at worst 3 times it, in NaNO₂, and small entries were far rougher."}, "notes": ["The response has local fields but no excitons, and keeps r²SCAN's own gap, which is about 3.2 eV on its k-mesh, though a mesh can miss the band edges.", "d is half of χ⁽²⁾, in Voigt's notation with x, y and z along a, b and c. Symmetry, and Kleinman's at low frequency, gives the entries that aren't listed, and all change sign in the inverted crystal.", "A powder's d is Kurtz and Perry's root mean square over orientations, which ignores phase matching. The largest d is a size, without its sign.", "Miller's ratio is the powder's d over the cube of the mean linear susceptibility.", "r²SCAN can make the gap of an oxide of Zn far too narrow and the electrons' response too large, as in our tests it made ZnO's d₃₃ three times what Zu et al. (arXiv:2304.14532) measured.", "The remaining notes are on the crystal's structure and ground state.", "The gap in r²SCAN is typically 20 to 30% too narrow, by our tests."], "caution": "The crystal's structure or ground state is in some doubt; see the notes after the results.", "values": {"powder_d_pm_per_V": 1.77, "largest_d_with_pump_and_harmonic_polarised_alike_pm_per_V": 4.13, "light_polarised_for_that_d": "along c", "d_pm_per_V": {"d33": -4.13, "d31": 1.18, "d32": 1.07}, "refractive_indices_for_light_polarised": {"along a": 1.771, "along b": 1.774, "along c": 1.797}, "miller_ratio_pm_per_V": 0.173}, "structure": {"cell": {"a": 9.781, "b": 5.645, "c": 5.131}, "sites": [["Mg", "8b", 0.1663, 0.168, 0], ["Zn", "4a", 0, 0.3324, 0.4979], ["O", "4a", 0, 0.3329, 0.8865], ["O", "8b", 0.1677, 0.1648, 0.3856]], "relaxed_in": "r²SCAN", "starting_structure": "a calculated one from the Alexandria database"}, "ground_state": {"method": "r²SCAN", "program": "dft", "energy_above_hull_meV_per_atom": 72, "magnetic_order": "none"}, "notes_on_the_results": {"notes": ["The remaining notes are on the crystal's structure and ground state.", "Another structure of this formula, one from the Materials Project in space group P-3m1, lies 38 meV per atom below the crystal."]}, "run_times": {"this_property": ["r²SCAN DFPT Raman tensors and χ⁽²⁾ with their ground state (12 atoms, 3×3×3 k-mesh, 5×5×5 k-mesh for the density and further k-points of its own for the field's response): 77 s on 16 vCPUs (AMD EPYC)."]}}